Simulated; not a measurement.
{"formula": "LaSe2", "space_group": "P4/nmm", "property": "surface energy and work function", "of": {"face": "(1 1 1)", "termination": "La, with Se at 0.25 Å beneath it as cut"}, "method": {"name": "r²SCAN+rVV10 on a slab", "program": "dft", "known_error": "In our r²SCAN tests, work functions were 0.2 eV too low on average and up to 0.7 (37 faces of 16 crystals), and five elements' mean surface energies within 21% of measurement; compounds' are untested."}, "notes": ["The surface stress is rough: in our test on one face of a metal, it went from 0.8 to 1.9 N/m with the mesh and the thickness.", "The cut breaks 14.7 La–Se (3.08 to 3.18 Å) and 3.7 Se–Se (2.98 Å) bonds per nm², for the two new faces together.", "The slab is bare and stoichiometric. A learned potential (PET-OMat) chose its cut and starting positions, from which r²SCAN+rVV10 relaxed it. A reconstruction may have been missed, and no other thickness was tried.", "The remaining notes are on the crystal's structure and ground state.", "A real form can lie above another if it is made at high pressure or temperature. DFT can also misrank two forms, as r²SCAN puts rutile above anatase, and hcp Co above bcc."], "caution": "Some of these results are doubtful; see the notes after them.", "structure": {"origin_choice": 2, "cell": {"a": 4.213, "c": 8.636}, "sites": [["La", "2c", 0.25, 0.25, 0.2754], ["Se", "2a", 0.75, 0.25, 0], ["Se", "2c", 0.25, 0.25, 0.6345]], "relaxed_in": "r²SCAN+rVV10", "starting_structure": "a calculated one from the Materials Project", "slab": {"atoms": 30, "thickness_A": 14.1, "surface_cell": {"a": 5.96, "b": 9.61, "gamma": 71.9}}}, "values": {"surface_energy_J_per_m2": 0.62, "work_function_eV": 4.5, "tensile_surface_stress_averaged_over_directions_N_per_m": 1.5, "outer_atoms_move_out_from_slab_middle_A": {"La": -0.2}}, "ground_state": {"method": "r²SCAN+rVV10", "program": "dft", "energy_above_hull_meV_per_atom": 35, "magnetic_order": "none"}, "notes_on_the_results": {"notes": ["The final run, on a finer mesh than the relaxation's, leaves forces of up to 0.10 eV/Å, so the moves are rough.", "The remaining notes are on the crystal's structure and ground state.", "The crystal lies 35 meV per atom above another structure of this formula, one from the Materials Project in space group P2_1/c."]}, "run_times": {"this_property": ["The learned potential PET-OMat, first guess at the structure, which DFT may not use (6 atoms): 6 s on 4 vCPUs (AMD EPYC).", "The learned potential PET-OMat, screening and relaxations of candidate slabs, 3 runs (at most 112 atoms): from 45 s (1 face) to 2.8 min (12 faces) on 16 vCPUs (AMD EPYC), summing to 4.5 min.", "r²SCAN+rVV10 relaxation in a fixed cell, 4 runs (cell with vacuum): from 9 s (12 atoms, 81 k-points, 4 steps) to 2.2 min (48 atoms, 20 k-points, 6 steps) on 16 vCPUs (AMD EPYC), summing to 3.9 min.", "r²SCAN+rVV10 single point, 7 runs: from 10 s (12 atoms, 169 k-points, cell with vacuum) to 2.4 min (30 atoms, 60 k-points, cell with vacuum) on 16 vCPUs (AMD EPYC), summing to 6.5 min.", "r²SCAN+rVV10 single point (6 atoms, 1,352 k-points): 22 s on 4 vCPUs (AMD EPYC).", "r²SCAN+rVV10 single point with band energies, 2 runs (cell with vacuum): 59 s (24 atoms, 91 k-points, bands at 26 k-points) and 3.1 min (48 atoms, 42 k-points, bands at 17 k-points) on 16 vCPUs (AMD EPYC).", "Together these used 5.1 vCPU-hours.", "These runs were for 4 cuts of its faces together."]}}